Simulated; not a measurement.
{"formula": "NH4CuPO4·H2O", "space_group": "Pmn2_1", "property": "magnetic ground state among collinear orders", "method": {"name": "r²SCAN+U+rVV10 (U = 3 eV on Cu)", "program": "dft", "known_error": "It can choose the wrong order, or give one to a crystal that really has none, and on three antiferromagnets of divalent Cu in our tests, r²SCAN with a U made the strongest coupling 1.3 to 1.9 times the measured one. Its competing phases and elements may have used any of our builds. Put on one zero, their energies agreed within 0.13 meV per atom in nine of ten, but about one magnetic run in fifty ended in another state."}, "notes": ["The moments are spins alone, and a site's is that within a sphere whose radius is about 0.4 of its atom's shortest bond.", "A label such as O2 counts that element's sites, in the structure's order.", "A real form can lie above another if it is made at high pressure or temperature. DFT can also misrank two forms, as r²SCAN puts rutile above anatase, and hcp Co above bcc.", "In our tests on ten oxides and oxychlorides of divalent Cu, the gap in r²SCAN with a U missed measured ones by 0.4 eV on average, and was from 1.0 too narrow to 0.4 too wide."], "caution": "Some of these results are doubtful; see the notes after them.", "structure": {"cell": {"a": 5.685, "b": 8.668, "c": 4.694}, "sites": [["N", "2a", 0, 0.033, 0], ["H", "2a", 0, 0.9646, 0.1843], ["H", "2a", 0, 0.9636, 0.8182], ["H", "4b", 0.1372, 0.3242, 0.4753], ["H", "4b", 0.1487, 0.1002, 0.9981], ["Cu", "2a", 0, 0.4742, 0.9054], ["P", "2a", 0, 0.6932, 0.4606], ["O", "2a", 0, 0.311, 0.6], ["O", "2a", 0, 0.656, 0.1412], ["O", "2a", 0, 0.8699, 0.4938], ["O", "4b", 0.2192, 0.6242, 0.6108]], "relaxed_in": "r²SCAN+U+rVV10 (U = 3 eV on Cu)", "starting_structure": "a measured one from the Crystallography Open Database"}, "values": {"magnetic_order": "ferromagnetic", "kind_of_order_is_decided_in_this_method": false, "net_moment_μB_per_formula_unit": 1.0, "magnetisation_T": 0.1, "site_moments_μB": {"Cu": 0.77, "O2": 0.05, "O4": 0.03}, "list_of_orders": [{"order": "spins opposed in none of the Cu–Cu pairs at 3.71 Å, none at 4.69 Å and all at 8.67 Å", "energy_meV_per_magnetic_atom": 0.0}, {"order": "parallel spins", "energy_meV_per_magnetic_atom": 0}, {"order": "spins opposed in half of the Cu–Cu pairs at 3.71 Å, all at 4.69 Å and all at 8.67 Å", "energy_meV_per_magnetic_atom": 0.1}, {"order": "spins opposed in half of the Cu–Cu pairs at 3.71 Å, all at 4.69 Å and none at 8.67 Å", "energy_meV_per_magnetic_atom": 0.1}, {"order": "spins opposed in all of the Cu–Cu pairs at 3.71 Å, none at 4.69 Å and all at 8.67 Å", "energy_meV_per_magnetic_atom": 1.7}]}, "ground_state": {"method": "r²SCAN+U+rVV10", "program": "dft", "energy_above_hull_meV_per_atom": 16}, "notes_on_the_results": {"notes": ["By their coarse meshes of k-points, the list's energies can be several meV off.", "The crystal lies 16 meV per atom above another structure of this formula, one from the Materials Project in space group P2_1/c.", "The lowest calculated mixture of competing phases rests on the fitted energy of Cu, with which that metal's compounds are usually off by 0.1 eV for each of its atoms, and seldom by over 0.3. Alloys and other metal-rich compounds of Cu are left out in r²SCAN+U+rVV10, and one of them might lower the mixture.", "The magnetic order is undecided, since the lowest states are too close to rank with confidence. One of them has opposed spins and no net moment, and the values are for another.", "This is the lowest state found from 11 collinear starts. The list's distances and energies, per Cu, are from rougher runs with fewer k-points, on the structure relaxed from parallel spins. With the full k-points, and relaxed only where that promised a gain, the best other state lies within 0.1 meV per Cu of it. In the rougher runs, an opposed order at +0.1 meV per Cu has a gap in r²SCAN+U+rVV10 that is 0.28 eV wider than parallel spins'. The list leaves out further states, from +0.4 up.", "The electrons with a U may settle in several states, and this is the lowest that a search found in this cell."]}}